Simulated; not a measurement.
{"title": "Selective deposition: MoCl₅ [molybdenum pentachloride] on a layer of the inhibitor EtI [iodoethane] on bare W(110)", "layer": {"each_molecule_binds_by": "EtI → C₂H₄* + I* + ½ H₂", "molecules_in_the_full_cell": 4, "molecules_per_nm2": 2.7, "note": "The layer is taken as given here, whether or not it would form and last at a process's temperature."}, "notation": "A star marks what is bound to the surface, and an inhibitor's group is written as its formula in square brackets.", "series": [{"series": "Selective deposition: MoCl₅ [molybdenum pentachloride] on a layer of EtI [iodoethane] on each surface", "what_changes": "the surface"}, {"series": "Selective deposition: each precursor on a layer of EtI [iodoethane] on bare W(110)", "what_changes": "the precursor"}, {"series": "Selective deposition: MoCl₅ [molybdenum pentachloride] on a layer of each inhibitor on bare W(110)", "what_changes": "the inhibitor"}], "method": {"slab": "The slab was cut from the bulk crystal, with 4 atomic layers. The lowest 2 are held at the bulk's places. Its pattern was then repeated in a wider cell. Learned potentials proposed the layer's packing. For this record DFT relaxed all but the 42 held atoms of the slab's 112 (W₈₄C₈H₁₆I₄), in a periodic cell of 12.94 by 12.94 Å at 118° (1.48 nm²) that is 27.5 Å high. Those atoms and that height are the full layer's.", "dft": "Plane-wave PAW DFT, with a cutoff of 510 eV (around which the plane waves fade out), a 2×2 mesh of k-points shifted from Γ by 0.5 and 0.5 of a step, Gaussian smearing of 0.2 eV and a dipole correction. Each gas is one molecule in a box, at the same cutoff. Structures were converged on r²SCAN+rVV10's own forces, to 0.05 eV/Å, or at worst 0.1, unless a doubt says otherwise, by our optimiser, in which a learned potential only chooses the next point. Each energy is then a single point with a search for lower electronic states, magnetic ones included. The values in optB88-vdW and rev-vdW-DF2 are such single points on r²SCAN+rVV10's structures, and not those methods' own minima or saddles.", "search": "The structures were proposed by the potential PET-MAD (PET-MAD-S 1.6, learned from r²SCAN without spin), with D3(BJ) added. For binding, the whole precursor was dropped on the layer from up to 32 starts, and the lowest were briefly annealed with the layer. A reaction's own start counts as bound too, unless the potential's way in to it has a hump that would hinder it. A lower start behind such a hump is noted, or listed as a reaction if it binds by over 1.8 eV. Each search's energies count from the lowest, in DFT, of a few forms of the layer alone, among them any lower one that it had itself made. These reactions were searched, unless a note says otherwise: the sort that is fastest on the clean face and up to two others, at the roomiest places that the layer leaves, and the likeliest of a few sorts of attack on the inhibitor. For each, the precursor was lowered into the layer from up to 32 starts, held with its bonds half made, and annealed. The lowest structures were climbed to saddles, or scanned along those bonds. Where the top was low, the precursor was also drawn back out by stages, to look for a higher point on its way in. DFT then converged the best path's top and its products, but didn't follow the path between them. A saddle has a negative curvature in DFT along the reacting bonds, and may have soft unstable motions besides. Where none was reached, the top is a structure that springs held, without the springs' energy, which can lie above or below the true saddle. Where the way in has a top too, the values are for the one whose free energy at 500 K is estimated to be higher, and each rate takes whichever is higher by its own method and temperature. A second learned potential also annealed some of the best structures, and its structure is used where DFT found that clearly lower. A lower pose or path, or another reaction altogether, may exist.", "states": "All of these are r²SCAN+rVV10's, unless a key names another method. An atom's number is its place in the cell, and a bonded neighbour is any atom within about 1.3 times the sum of the covalent radii, which at a saddle can be a mere contact. Energies count from the surface before the step, with any arriving gas far away. Atoms' moments are Hirshfeld's. The dipole is the whole cell's, and is positive where its positive end is on top. The room above a site is the mean distance to the inhibitors' nearest heavy atom from points 1.5, 3 and 4.5 Å above it, each counted up to 6 Å. Positions are those of the precursor and the atoms that hold it, with the vacuum along +z.", "rates": "Rates are by transition-state theory, from each named method's energies on r²SCAN+rVV10's structures, with a value for each temperature. The spread is the range of the methods' logarithms. rev-vdW-DF2 and optB88-vdW are close kin, so their agreement shows little. Gases are ideal, with their translation, rigid rotation, symmetry number and spin. Vibrations from the clean face are r²SCAN+rVV10's harmonic ones for the same sort of state without the inhibitor, so they leave out any entropy that crowding takes. Estimated vibrations come from a rule of ours, which turns a gas's rigid motions into soft vibrations and is fitted to calculated ones, so their prefactors are only typical ones. On 919 calculated states, most of them outside that fit, it misses the free energy's thermal part by 12% on average (about 13-fold in a rate at 280 °C), and by far more with bulky ligands, so it's shifted to match a like calculated state where there is one. Every site is taken to cover 0.2 nm², to match the calculated one, to ignore its neighbours and to trap each molecule that strikes it while it's empty. Desorption follows from that by detailed balance. “At once” marks a constant over kT/h, about 10¹³ s⁻¹, where this theory fails and no spread is given. A reaction's rate is how fast an unreacted site is converted for good, if that were its only reaction. A product can fall back until its by-product leaves, or until a further step uses it up, which is assumed to take a second. Only the time that a site spends unreacted is counted, so a rate can exceed that step's. The rate includes the wait for a molecule, so it can't exceed the collisions, and methods that all reach that limit may still differ on the barrier. Tunnelling, other conformers and a weakly bound molecule's free gliding are left out, so the spread isn't the whole error. These are single steps on an ideal face, and not rates of growth. An unbonded top on the way in has a loose molecule's estimate, plus 0.14 eV at 500 K, which is the mean excess of six such tops' own vibrations on oxides."}, "known_errors": ["This method's transition states missed our check against measurements: r²SCAN+rVV10 put 18 of 19, mostly of small molecules on silicon and metals, lower against the gas than experiments do, and was off by 0.38 eV on average (76% of their mean size, or 3.7 decades in a rate at 250 °C), and rev-vdW-DF2 by 0.30 eV (59%). A second check judged r²SCAN+rVV10's mean errors by pass marks that we fixed beforehand. Its measurements are mostly of small molecules, and its desorptions mostly of weakly bound ones, near 200 K. The 55 free-energy barriers to desorption from metals were 22% off, mostly too high, which passes, but is no better than guessing one value for all (rev-vdW-DF2 was 30% off, mostly too low, and misses). Without Au and Ag r²SCAN+rVV10's error is 32%, which would miss. The 31 on bare oxides and graphite were 18% off, which passes (rev-vdW-DF2 was 29% off, and misses). The 20 prefactors of desorption were 1.5 decades off, mostly too high, which only just passes, but is no better than guessing one value for all. The 16 free-energy barriers to a first reaction on metals were 26% off, mostly too low, which misses (rev-vdW-DF2 was 26% off, mostly too low, and misses). The 14 free-energy barriers to a layer's decomposition on metals were 51% off, mostly too high, which misses, and is no better than guessing one value for all (rev-vdW-DF2 was 50% off, and misses). The worst was four times too high, in a perfect layer that left its fragments no free site, and 3 more layers gave no value. The 10 chances that a precursor reacts at a collision were 4.2 decades off, too high in 8, which misses, and is no better than guessing one value for all (rev-vdW-DF2 was 4.0 decades off, too high in 8, and misses). About half of those references are our estimates from the dose that saturates a face, whereas the calculation is for its best site. The 12 chances that H₂ or CH₄ reacts at a collision with a metal were 1.6 decades off, too high in 12, which passes (rev-vdW-DF2 was 1.0 decades off, too high in 10, and passes). The 43 full layers' densities were 27% off, which misses. On metals the outcome was right for 42 of 43 molecules that react on heating, and 18 of 27 that leave whole, which misses. Another 5 of its slowest cases hadn't ended. No rate was checked for a precursor of Mo, Ru or Hf, on a native oxide, or for any precursor on a layer.", "The layer is one packing in a small periodic cell, on an ideal slab, and a missing molecule repeats in every cell. A real layer has a range of gaps, and boundaries and dirt, and can spread aside to make room. A co-reactant can also change it, as by hydrolysing a silane's remaining ligands. So these numbers don't say whether a real film grows. No barrier in a layer has been checked against a measurement.", "Forty cases on layers were searched again, from another seed and with twice the effort. In r²SCAN+rVV10, 76 bound states moved by 0.06 eV on average (5% of the binding), and three were lower by 0.2 to 0.9 eV. 126 reactions' tops moved by 0.15 eV (13% of their mean distance from the gas's level): 12 were lower by 0.2 to 1.3 eV, and 14 higher by 0.2 to 1.0. So the fastest rate at 250 °C moved over a hundredfold on 17 of 75 faces. Both searches share their potentials and their rules for sites, and can miss the same path.", "Outside the rates, energies are electronic ones, extrapolated to no smearing, with no zero-point, thermal or entropy terms and no spin–orbit coupling. They hold for this slab and coverage, and the slab's size wasn't varied for this case.", "These are calculated steps on ideal slabs, and no forecast of whether or where a film grows, even where the methods agree. A rule that we built on such steps called 22 of 50 published cases of selective deposition rightly (44%), where always saying “no selectivity” gets 25."], "on_the_full_layer": {"the_layer_alone": {"room_above_the_roomiest_site_Å": 2.4, "work_function_eV": 3.75, "dipole_e_Å": 1.07}, "binding": {"doubts": ["Some of these results are doubtful; see the notes after them."], "value": {"quantity": "adsorption energy of the whole precursor, which is negative where it binds", "eV": {"r²SCAN+rVV10": -1.76, "optB88-vdW": -1.58, "rev-vdW-DF2": -1.37}, "agreement": "The slab's 3 methods with dispersion agree on the sign, and span 0.39 eV, or 22% of r²SCAN+rVV10's value."}, "held_by": "the charge that it has traded with the surface, with no bond or hydrogen bond, going by distances", "shortest_distances_Å": {"its Cl to an inhibitor's H": 2.5}, "height_of_its_Mo_above_the_undisturbed_layer's_highest_heavy_atom_Å": 2.7, "bader_charge_of_the_bound_molecule_e": -0.84, "notes_on_the_results": {"doubts": ["The whole precursor binds more strongly once it has entered between the inhibitors, which is listed as a reaction.", "The bound precursor is partly or wholly an ion, with no bond to the face or the layer. Such ions repel, so this binding holds only for about one to a cell, and doesn't show that they would fill the sites. No hybrid checked that transfer of charge, which semilocal functionals tend to overstate."]}}, "reactions": [{"sort": "scission of its Mo–Cl bond", "equation": "MoCl₅ → MoCl₄* + Cl*", "outcome": "Its products didn't keep their bonds as DFT relaxed them."}, {"sort": "an attack at the I that anchors the inhibitor, with a ligand going to the face's W", "equation": "[I]* + MoCl₅ → Cl* + [I]MoCl₄", "outcome": "No barrier to the change of bonds was calculated, since in the learned potential this path's top lay over 0.4 eV under the gas, and the precursor didn't stay whole at its start.", "doubts": ["Some of these results are doubtful; see the notes after them."], "values": [{"quantity": "reaction energy with all the products on the surface, from the layer and the gas apart", "eV": {"r²SCAN+rVV10": -1.39, "optB88-vdW": -1.25, "rev-vdW-DF2": -1.02}, "agreement": "The slab's 3 methods with dispersion agree on the sign, and span 0.37 eV, or 27% of r²SCAN+rVV10's value."}, {"quantity": "reaction energy with its last product in the gas, from the layer and the gas apart", "eV": {"r²SCAN+rVV10": 0.29, "optB88-vdW": 0.23, "rev-vdW-DF2": 0.26}, "agreement": "The slab's 3 methods with dispersion agree on the sign, and span 0.06 eV, or 21% of r²SCAN+rVV10's value."}], "states": [{"state": "the products on the surface", "energy_eV": -1.39, "lengths_Å": {"Mo113–I98": 3.17, "Mo113–Cl114": 4.94, "Cl114–W67": 2.6, "I98–W67": 2.87}, "height_of_its_Mo_above_the_undisturbed_layer's_highest_heavy_atom_Å": 2.8, "bonded_neighbours_Å": {"W67": "Cl114 2.60, 10 W at 2.74 to 3.19, I98 2.87", "I98": "W72 2.82, W67 2.87, W71 2.89, Mo113 3.17", "Mo113": "Cl115 2.26, Cl117 2.26, Cl116 2.27, Cl118 2.28, I98 3.17", "Cl114": "W83 2.46, W84 2.60, W67 2.60"}, "bader_charges_e": {"W67": 0.22, "I98": -0.4, "Mo113": 1.78, "Cl114": -0.64}, "moments_muB": {"cell": 2.15, "W67": 0.0, "I98": 0.02, "Mo113": 1.68, "Cl114": 0.0}, "work_function_eV": 4.76, "dipole_e_Å": 0.24}, {"state": "the surface without what leaves", "energy_eV": 0.29, "lengths_Å": {"Cl114–W67": 2.66}, "bonded_neighbours_Å": {"W67": "Cl114 2.66, 10 W at 2.70 to 3.21, I105 2.93", "Cl114": "W72 2.50, W71 2.54, W67 2.66"}, "bader_charges_e": {"W67": 0.18, "Cl114": -0.65}, "work_function_eV": 3.79, "dipole_e_Å": 1.04}], "notes_on_the_results": {"doubts": ["The surface without what leaves was built afresh from the undisturbed layer, which gave a lower form than the search's own. No path to that form was searched."]}}, {"sort": "the whole precursor's entry between the inhibitors, to bind there", "equation": "MoCl₅ → MoCl₅*, between the inhibitors"}], "rates": {"celsius": [250, 400, 550], "gas_pressure_Pa": 10, "log10_collisions_with_a_site_per_second": [4.1, 4.1, 4.0], "the_whole_molecule": {"vibrations": "estimated", "entropy_of_adsorption_J_per_mol_K_at_400_C_and_1_bar": -172, "desorption": {"log10_prefactor_per_second_at_400_C": 16.8, "arrhenius_activation_energy_eV_at_400_C": {"r²SCAN+rVV10": 1.62, "rev-vdW-DF2": 1.22, "optB88-vdW": 1.43}, "log10_rate_constant_per_second": {"r²SCAN+rVV10": [1.2, 4.7, 6.9], "rev-vdW-DF2": [5.0, 7.7, 9.3], "optB88-vdW": [3.0, 6.1, 8.1], "spread": [3.8, 3.0, 2.4]}}, "log10_share_of_sites_taken_if_it_did_not_react": {"r²SCAN+rVV10": [0.0, -0.7, -2.9], "rev-vdW-DF2": [-0.9, -3.6, -5.3], "optB88-vdW": [0.0, -2.0, -4.0], "spread": [0.9, 2.9, 2.4]}}, "reactions": [{"equation": "[I]* + MoCl₅ → Cl* + [I]MoCl₄, where the inhibitor's group is in square brackets", "note": "No barrier was found on the path to its product.", "vibrations": "estimated", "log10_chance_that_a_colliding_molecule_reacts_before_it_leaves": {"r²SCAN+rVV10": [-2.4, -1.8, -1.4], "rev-vdW-DF2": [-2.1, -1.5, -1.2], "optB88-vdW": [-1.8, -1.3, -1.0], "spread": [0.6, 0.5, 0.4]}, "log10_rate_per_site_per_second_if_it_were_the_only_reaction": {"r²SCAN+rVV10": [-1.2, 2.2, 2.7], "rev-vdW-DF2": [2.0, 2.6, 2.8], "optB88-vdW": [1.2, 2.8, 3.0], "spread": [3.2, 0.6, 0.3]}}, {"equation": "MoCl₅ → MoCl₅*, between the inhibitors"}]}}, "on_the_layer_with_one_molecule_missing": {"the_layer_alone": {"room_above_the_roomiest_site_Å": 4.4, "work_function_eV": 3.78, "dipole_e_Å": 1.03}, "binding": {"doubts": ["Some of these results are doubtful; see the notes after them."], "value": {"quantity": "adsorption energy of the whole precursor, which is negative where it binds", "eV": {"r²SCAN+rVV10": -5.86, "optB88-vdW": -5.43, "rev-vdW-DF2": -5.39}, "agreement": "The slab's 3 methods with dispersion agree on the sign, and span 0.47 eV, or 8% of r²SCAN+rVV10's value."}, "held_by": "bonding of its Mo to the face's W and bonding of its Cl to the face's W", "shortest_distances_Å": {"its Cl to the face's W": 2.43, "its Mo to the face's W": 2.55}, "height_of_its_Mo_above_the_undisturbed_layer's_highest_heavy_atom_Å": 0.0, "bader_charge_of_the_bound_molecule_e": -1.75, "notes_on_the_results": {"doubts": ["The search met a form of the layer that lies 0.28 eV below the one that it was given, and its energies count from that.", "The search moved inhibitors by up to 3.2 Å across the face, and the energies include that. No barrier to those moves was calculated, so the layer may block more than this shows."]}}, "reactions": [{"sort": "scission of its Mo–Cl bond", "equation": "MoCl₅ → MoCl₄* + Cl*", "outcome": "DFT converged a saddle.", "doubts": ["Some of these results are doubtful; see the notes after them."], "values": [{"quantity": "energy of the saddle, from the layer and the gas apart", "eV": {"r²SCAN+rVV10": -5.57, "optB88-vdW": -5.16, "rev-vdW-DF2": -5.13}, "agreement": "The slab's 3 methods with dispersion agree on the sign, and span 0.44 eV, or 8% of r²SCAN+rVV10's value."}, {"quantity": "barrier, from the bound precursor to the saddle", "eV": {"r²SCAN+rVV10": 0.29, "optB88-vdW": 0.27, "rev-vdW-DF2": 0.26}, "agreement": "The slab's 3 methods with dispersion span 0.03 eV, or 10% of r²SCAN+rVV10's value."}, {"quantity": "that top less the same reaction's on the clean face, each from its own reactants apart, in its own cell and at its own best site, which needn't be the same one", "eV": {"r²SCAN+rVV10": 1.19, "optB88-vdW": 0.84, "rev-vdW-DF2": 1.0}, "agreement": "The slab's 3 methods with dispersion agree on the sign, and span 0.35 eV, or 29% of r²SCAN+rVV10's value."}, {"quantity": "reaction energy with all the products on the surface, from the layer and the gas apart", "eV": {"r²SCAN+rVV10": -5.73, "optB88-vdW": -5.3, "rev-vdW-DF2": -5.33}, "agreement": "The slab's 3 methods with dispersion agree on the sign, and span 0.43 eV, or 8% of r²SCAN+rVV10's value."}], "notes": ["In optB88-vdW the atoms' moments differ much from r²SCAN+rVV10's in the products on the surface.", "In rev-vdW-DF2 the atoms' moments differ much from r²SCAN+rVV10's in the products on the surface."], "states": [{"state": "the reaction's top", "energy_eV": -5.57, "lengths_Å": {"Mo106–Cl109": 3.16, "Mo106–W64": 3.08, "Cl109–W82": 3.42}, "height_of_its_Mo_above_the_undisturbed_layer's_highest_heavy_atom_Å": -0.1, "bonded_neighbours_Å": {"W64": "Cl110 2.47, 10 W at 2.71 to 3.25, Mo106 3.08", "W82": "Mo106 2.56, 10 W at 2.65 to 3.25", "Mo106": "Cl108 2.35, Cl107 2.36, Cl110 2.42, Cl111 2.60, W82 2.56, W81 3.05, W64 3.08, W65 3.33", "Cl109": "W66 2.37"}, "bader_charges_e": {"W64": 0.24, "W82": 0.02, "Mo106": 1.16, "Cl109": -0.59}, "moments_muB": {"cell": 0.86, "W64": -0.03, "W82": -0.05, "Mo106": 0.94, "Cl109": 0.01}, "work_function_eV": 4.75, "dipole_e_Å": 0.24}, {"state": "the products on the surface", "energy_eV": -5.73, "lengths_Å": {"Mo106–Cl109": 3.88, "Mo106–W64": 2.85, "Cl109–W82": 3.69}, "height_of_its_Mo_above_the_undisturbed_layer's_highest_heavy_atom_Å": -0.1, "bonded_neighbours_Å": {"W64": "Cl110 2.49, 10 W at 2.69 to 3.27, Mo106 2.85", "W82": "Mo106 2.57, Cl111 2.66, 10 W at 2.68 to 3.27", "Mo106": "Cl107 2.33, Cl108 2.36, Cl110 2.40, Cl111 2.57, W82 2.57, W64 2.85, W81 3.02, W65 3.19", "Cl109": "W66 2.32"}, "bader_charges_e": {"W64": 0.24, "W82": 0.11, "Mo106": 1.06, "Cl109": -0.58}, "moments_muB": {"cell": 0.79, "W64": -0.04, "W82": -0.06, "Mo106": 0.8, "Cl109": 0.0}, "work_function_eV": 4.5, "dipole_e_Å": 0.45}], "positions_Å": {"the reaction's top": "W64 2.39 3.80 12.76; W66 -0.59 8.15 12.77; W77 -2.90 4.33 12.72; W81 -0.15 2.70 12.74; W82 -0.40 5.45 12.59; Mo106 0.42 4.76 14.92; Cl107 0.33 5.30 17.22; Cl108 -0.09 2.48 15.21; Cl109 -0.52 7.76 15.11; Cl110 2.71 4.04 15.21; Cl111 -2.18 4.90 15.01"}, "notes_on_the_results": {"doubts": ["Its saddle wasn't followed down to the reactants and the products.", "The search met a form of the layer that lies 0.28 eV below the one that it was given, and its energies count from that.", "The search moved inhibitors by up to 2.6 Å across the face, and the energies include that. No barrier to those moves was calculated, so the layer may block more than this shows."]}}], "not_searched": ["No further reaction was searched, since in the learned potential the precursor reacts freely with the face itself."], "note_on_the_rates": "The bound precursor hardly leaves at these temperatures, so its metal is taken up however slowly it then reacts.", "rates": {"celsius": [250, 400, 550], "gas_pressure_Pa": 10, "log10_collisions_with_a_site_per_second": [4.1, 4.1, 4.0], "the_whole_molecule": {"vibrations": "estimated", "entropy_of_adsorption_J_per_mol_K_at_400_C_and_1_bar": -207, "desorption": {"log10_prefactor_per_second_at_400_C": 18.7, "arrhenius_activation_energy_eV_at_400_C": {"r²SCAN+rVV10": 5.78, "rev-vdW-DF2": 5.31, "optB88-vdW": 5.34}, "log10_rate_constant_per_second": {"r²SCAN+rVV10": [-37.0, -24.6, -16.7], "rev-vdW-DF2": [-32.5, -21.1, -13.9], "optB88-vdW": [-32.8, -21.3, -14.1], "spread": [4.5, 3.5, 2.8]}}, "log10_share_of_sites_taken_if_it_did_not_react": {"r²SCAN+rVV10": [0.0, 0.0, 0.0], "rev-vdW-DF2": [0.0, 0.0, 0.0], "optB88-vdW": [0.0, 0.0, 0.0], "spread": [0.0, 0.0, 0.0]}}, "reactions": [{"equation": "MoCl₅ → MoCl₄* + Cl*", "note": "By r²SCAN+rVV10 at 250 °C its product mostly falls back, so its rate rests on the assumed further step, and would be higher if that is quicker, as when its parts move apart on the metal or one of them desorbs.", "vibrations": "from the clean face and estimated", "over_its_transition_state_from_the_bound_molecule": {"log10_prefactor_per_second_at_400_C": 13.2, "arrhenius_activation_energy_eV_at_400_C": {"r²SCAN+rVV10": 0.35, "rev-vdW-DF2": 0.32, "optB88-vdW": 0.33}, "log10_rate_constant_per_second": {"r²SCAN+rVV10": [9.9, 10.6, 11.1], "rev-vdW-DF2": [10.2, 10.8, 11.3], "optB88-vdW": [10.1, 10.8, 11.2], "spread": [0.3, 0.2, 0.2]}}, "log10_reverse_rate_constant_per_second": {"r²SCAN+rVV10": [10.6, 11.0, 11.2], "rev-vdW-DF2": [10.4, 10.8, 11.0], "optB88-vdW": [10.8, 11.1, 11.3], "spread": [0.4, 0.3, 0.3]}, "log10_rate_of_first_reaching_its_product_per_site_per_second": {"r²SCAN+rVV10": [4.1, 4.1, 4.0], "rev-vdW-DF2": [4.1, 4.1, 4.0], "optB88-vdW": [4.1, 4.1, 4.0], "spread": [0.0, 0.0, 0.0]}, "log10_rate_per_site_per_second": {"r²SCAN+rVV10": [-0.8, -0.4, -0.1], "rev-vdW-DF2": [-0.2, 0.0, 0.2], "optB88-vdW": [-0.7, -0.4, -0.1], "spread": [0.6, 0.4, 0.3]}}]}}, "run_times": ["annealing of the layer with the learned potential PET-MAD and D3(BJ), 2 runs (105 to 112 atoms): 250 to 408 s each on 16 vCPUs (Intel Xeon).", "search for the precursor's poses on the layer with the learned potential PET-MAD and D3(BJ), 2 runs (111 to 118 atoms): 318 to 565 s each on 16 vCPUs (AMD EPYC, Intel Xeon).", "search for the precursor's reaction in the layer with the learned potential PET-MAD and D3(BJ), 3 runs (111 to 118 atoms): 1,612 to 3,258 s each on 16 vCPUs (AMD EPYC).", "r²SCAN+rVV10 relaxation of a molecule in the DFT code, with the learned potential PET-MAD choosing the steps (6 atoms): 102 s on 8 vCPUs (AMD EPYC).", "r²SCAN+rVV10 single point of a molecule in the DFT code, with a search for lower electronic states (6 atoms): 49 s on 8 vCPUs (AMD EPYC).", "r²SCAN+rVV10 relaxation, with the learned potential PET-MAD choosing the steps, 10 runs (111 to 118 atoms): 336 to 1,156 s each on 32 vCPUs (AMD EPYC, Intel Xeon).", "anneals by molecular dynamics, and relaxations with a learned potential, and not DFT, 3 runs (111 to 118 atoms): 128 to 181 s each on one shared H100.", "r²SCAN+rVV10 single point, with a search for lower electronic states, 8 runs (111 to 118 atoms): 302 to 1,042 s each on 32 vCPUs (AMD EPYC, Intel Xeon).", "r²SCAN+rVV10 relaxation, with the learned potential PET-MAD choosing the steps, 6 runs (105 to 112 atoms): 83 to 227 s each on 16 vCPUs (AMD EPYC, Intel Xeon).", "r²SCAN+rVV10 single point, with a search for lower electronic states, 4 runs (105 to 112 atoms): 849 to 1,057 s each on 16 vCPUs (AMD EPYC).", "r²SCAN+rVV10 held relaxation, with the learned potential PET-MAD choosing the steps (118 atoms): 1,544 s on 32 vCPUs (Intel Xeon).", "r²SCAN+rVV10 relaxation of a molecule in the DFT code, with the learned potential PET-MAD choosing the steps (6 atoms): 183 s on 16 vCPUs (Intel Xeon).", "r²SCAN+rVV10 single point of a molecule in the DFT code, with a search for lower electronic states (6 atoms): 43 s on 16 vCPUs (AMD EPYC).", "rev-vdW-DF2 single point, with a search for lower electronic states, 4 runs (105 to 112 atoms): 370 to 2,295 s each on 16 vCPUs (AMD EPYC, Intel Xeon).", "optB88-vdW single point, with a search for lower electronic states, 4 runs (105 to 112 atoms): 347 to 437 s each on 16 vCPUs (AMD EPYC).", "rev-vdW-DF2 single point of a molecule in the DFT code, with a search for lower electronic states (6 atoms): 35 s on 8 vCPUs (AMD EPYC).", "optB88-vdW single point of a molecule in the DFT code, with a search for lower electronic states (6 atoms): 52 s on 8 vCPUs (AMD EPYC).", "rev-vdW-DF2 single point, with a search for lower electronic states, 7 runs (111 to 118 atoms): 270 to 799 s each on 32 vCPUs (AMD EPYC, Intel Xeon).", "optB88-vdW single point, with a search for lower electronic states, 7 runs (111 to 118 atoms): 236 to 834 s each on 32 vCPUs (AMD EPYC, Intel Xeon).", "rev-vdW-DF2 single point of a molecule in the DFT code, with a search for lower electronic states (6 atoms): 42 s on 16 vCPUs (AMD EPYC).", "optB88-vdW single point of a molecule in the DFT code, with a search for lower electronic states (6 atoms): 41 s on 16 vCPUs (AMD EPYC).", "r²SCAN+rVV10 search for a saddle in the DFT code, with the learned potential PET-MAD choosing the steps, 2 runs (111 atoms): 923 to 1,305 s each on 32 vCPUs (AMD EPYC, Intel Xeon)."]}